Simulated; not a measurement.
{"formula": "Ca6Al2Sn", "space_group": "Immm", "property": "magnetic ground state among collinear orders", "method": {"name": "r²SCAN", "program": "dft", "known_error": "On metals with no moment on V to Ni or in an f shell in our tests, it told rightly whether a magnet has a net moment or is an antiferromagnet in 4 of 7, gave moments to 7 of 18 that have no magnetic order, and made weak magnets' moments several times too large. Its competing phases and elements may have used any of our builds. Put on one zero, their energies agreed within 0.13 meV per atom in nine of ten, but about one magnetic run in fifty ended in another state."}, "notes": ["The moments are spins alone, and a site's is that within a sphere whose radius is about 0.4 of its atom's shortest bond.", "A label such as Ca3 counts that element's sites, in the structure's order."], "caution": "Some of these results are doubtful; see the notes after them.", "values": {"magnetic_order": "antiferromagnetic", "kind_of_order_is_decided_in_this_method": true, "net_moment_μB_per_formula_unit": 0.0, "site_moments_μB": {"Ca3": [0.02, -0.02]}, "list_of_orders": [{"order": "the ground state's order (spins opposed in all of the Ca3–Ca3 pairs at 3.70 Å)", "energy_meV_per_magnetic_atom": -8.6}, {"order": "parallel spins", "energy_meV_per_magnetic_atom": 0}, {"order": "spins opposed in all of the Ca1–Ca1 pairs at 3.75 Å and none at 4.13 Å", "energy_meV_per_magnetic_atom": 5.0}, {"order": "spins opposed in all of the Al2–Al2 pairs at 2.59 Å", "energy_meV_per_magnetic_atom": 18.4}]}, "structure": {"cell": {"a": 10.173, "b": 10.17, "c": 11.125}, "sites": [["Ca", "8l", 0, 0.2033, 0.1686], ["Ca", "8m", 0.3001, 0, 0.2458], ["Ca", "8n", 0.3181, 0.2728, 0], ["Al", "4e", 0.1466, 0, 0], ["Al", "4i", 0, 0, 0.3836], ["Sn", "2b", 0, 0.5, 0.5], ["Sn", "2d", 0.5, 0, 0.5]], "relaxed_in": "r²SCAN", "starting_structure": "a calculated one from the Alexandria database"}, "ground_state": {"method": "r²SCAN", "program": "dft", "energy_above_hull_meV_per_atom": 65}, "notes_on_the_results": {"notes": ["By their coarse meshes of k-points, the list's energies can be several meV off.", "Spins are opposed in all of the Ca3–Ca3 pairs at 3.70 Å and in all at 4.62 Å. Each spin is spread over several atoms or lies between them. The spin density's absolute value adds up to 1.50 μB per formula unit, and the moments within atomic spheres, without their signs, to 0.04. The state that counts as parallel spins has a net moment of 0.90 μB per formula unit, though part of that state's own spin density is opposed, so that its absolute value adds up to 1.68. DFT often gives a metal weak moments that the real one lacks, so this one's may not be real.", "This is the lowest state found from 17 collinear starts. The list's distances and energies, per magnetic atom, are from rougher runs with fewer k-points, on the structure relaxed from parallel spins. With the full k-points, and relaxed only where that promised a gain, this state lies 11.4 meV per magnetic atom below parallel spins. Relaxing this order promised next to no gain, so its structure is the one to which the parallel start relaxed. Most of the moment lies outside the spheres of the atoms that count as magnetic, so these energies aren't couplings between those atoms' spins. The list leaves out the starts that lost their opposed spins, or that were compared only on other k-points, and some higher states. The atoms that count as magnetic here are 1/3 of the Ca.", "Its bands and formation energy have no values with spin–orbit coupling, since the run with it ended with other moments than the run without, which may or may not be the coupling's doing."]}}